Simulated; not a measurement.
{"formula": "MgSe", "space_group": "Fm-3m", "property": "phonon-limited carrier mobility", "of": {"carriers": "electrons"}, "method": {"name": "Iterated Boltzmann equation with all phonons and electron–phonon matrix elements in PBEsol at the structure given, dipoles and quadrupoles included, on bands that our own script fitted to HSE06's, without spin–orbit coupling", "program": "ABINIT 10.8.3, and our DFT code for HSE06's bands", "known_error": "It leaves out defects, dopants and two-phonon scattering, and in our tests on ten mobilities it gave 0.7 to 3.2 times the measured value, and typically 1.7 times."}, "notes": ["The remaining notes are on the crystal's structure and ground state.", "A real form can lie above another if it is made at high pressure or temperature. DFT can also misrank two forms, as r²SCAN puts rutile above anatase, and hcp Co above bcc.", "The gap in r²SCAN is typically 20 to 30% too narrow, by our tests."], "caution": "Some of these results are doubtful; see the notes after them.", "values": {"drift_mobility_300K_cm2_per_V_s": 170, "weighted_mobility_300K_cm2_per_V_s": 80, "diffusion_coefficient_300K_cm2_per_s": 4.4, "momentum_relaxation_time_300K_fs": 28, "acoustic_branches_share_of_resistance_to_nearest_5_percent": 0, "conductivity_mass_300K_in_electron_masses": 0.3, "density_of_states_mass_of_all_valleys_300K_in_electron_masses": 0.62, "effective_density_of_states_300K_1e19_per_cm3": 1.2, "modelled_seebeck_coefficient_at_1e18_per_cm3_300K_microvolt_per_K": -380, "modelled_highest_power_factor_300K_microwatt_per_cm_K2": 9.0, "electronic_permittivity": 6.0, "static_permittivity": 18.0, "highest_phonon_energy_meV": 40}, "structure": {"cell": {"a": 5.473}, "sites": [["Mg", "4a", 0, 0, 0], ["Se", "4b", 0.5, 0.5, 0.5]], "relaxed_in": "r²SCAN", "starting_structure": "a measured one from the Crystallography Open Database"}, "ground_state": {"method": "r²SCAN", "program": "our DFT code", "energy_above_hull_meV_per_atom": 11, "magnetic_order": "none"}, "notes_on_the_results": {"notes": ["The electrons lie in three valleys at X.", "The permittivities are PBEsol's, with its gap widened by 0.93 eV, as much as HSE06 widens it between PBEsol's edges. 1/ε∞ − 1/ε₀, together with the polar phonons' energy, sets how strongly those of long wavelength scatter. At shorter wavelengths the scattering keeps more of PBEsol's own screening.", "The Seebeck coefficient and the power factor are from a model with these carriers alone, in which the conductivity is a power of the energy, fitted to the Boltzmann equation's solution. The power factor is the highest within the doping that the model covers, at about 10¹⁹ per cm³. The model leaves out scattering by dopants, screening by their carriers, and phonon drag. In our tests on 19 samples of seven crystals, within the doping that it covers, it gave 0.3 to 1.4 times the measured Seebeck coefficients, and typically 0.8 times. It gave 1.2 to 6 times four measured power factors. With a third as many wavevectors the power factor is 10% higher.", "With PBEsol's own bands (conductivity mass 0.3 mₑ) and electronic permittivity (6.8), the mobility would be about 1.1 times as high. With a third as many wavevectors for the carriers, the mobility is 13% higher, so a finer mesh would probably lower it further.", "The remaining notes are on the crystal's structure and ground state.", "The crystal lies 11 meV per atom above another structure of this formula, one from the Materials Project in space group P6_3mc."]}, "run_times": {"this_property": ["ABINIT, PBEsol search for band valleys with its ground state (2 atoms): 27 s on 32 vCPUs (AMD EPYC).", "ABINIT, PBEsol DFPT electron–phonon coupling with its ground state and iterative Boltzmann mobilities (2 atoms, 4×4×4 q-mesh, k-meshes up to 68×68×68 near the band edge): 5.3 min on 32 vCPUs (AMD EPYC)."]}}